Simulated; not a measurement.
{"formula": "Li5AlO4", "space_group": "Pmmn", "property": "band gap", "method": {"name": "HSE06, without phonons or spin–orbit coupling, but for the values that name the coupling", "program": "dft"}, "notes": ["HSE06's band edges were sought on its k-mesh, at points where the ground state's bands lie at or near their edges, and where its own levels pointed to a narrower gap. So a place that symmetry doesn't fix is usually taken from those bands, and is only rough.", "Coordinates of k are in the reciprocal axes of the conventional cell.", "The remaining notes are on the crystal's structure and ground state.", "A real form can lie above another if it is made at high pressure or temperature. DFT can also misrank two forms, as r²SCAN puts rutile above anatase, and hcp Co above bcc."], "values": {"band_gap_eV": 6.78, "gap_type": "indirect, but nearly direct", "valence_top_at": "near k = (0.15, 0, 0.47)", "conduction_bottom_at": "Γ", "least_direct_gap_eV": 6.81, "least_direct_gap_at": "Γ", "band_gap_with_spin_orbit_eV": 6.77}, "structure": {"origin_choice": 2, "cell": {"a": 6.272, "b": 6.386, "c": 4.594}, "sites": [["Li", "2a", 0.25, 0.25, 0.2062], ["Li", "8g", 0.011, 0.5524, 0.2544], ["Al", "2b", 0.25, 0.75, 0.7752], ["O", "4e", 0.25, 0.5173, 0.9847], ["O", "4f", 0.5133, 0.25, 0.4308]], "relaxed_in": "r²SCAN", "starting_structure": "a calculated one from the Materials Project"}, "ground_state": {"method": "r²SCAN", "program": "dft", "energy_above_hull_meV_per_atom": 6, "band_gap_eV": 5.77, "magnetic_order": "none"}, "notes_on_the_results": {"notes": ["The gap with spin–orbit coupling is HSE06's, less the 0.01 eV that the coupling takes from the gap in r²SCAN on this structure.", "The remaining notes are on the crystal's structure and ground state.", "The crystal lies 6 meV per atom above another structure of this formula, one from the Materials Project in space group Pbca."], "on_the_method": {"known_error": "In our tests on 19 crystals other than halides to which it gave over 6 eV, HSE06 missed the measured gap, mostly an edge of absorption, by 0.65 eV on average, and was usually too narrow."}}, "run_times": {"this_property": ["HSE06 single point with band energies (20 atoms, 36 k-points, bands at 7 k-points): 14 s on 16 vCPUs (AMD EPYC).", "r²SCAN+SOC single point with band energies (20 atoms, 48 k-points, with a search for the band edges over many further k-points): 7 s on 16 vCPUs (AMD EPYC).", "Together these used 5.6 vCPU-minutes.", "Of these, the runs added for a study of the band edges with spin–orbit coupling (methods run: r²SCAN+SOC) used 1.9 vCPU-minutes.", "A calculation may also rest on runs that weren't added for it."]}}